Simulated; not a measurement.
{"formula": "SiC", "crystal": "3C-SiC", "space_group": "F-43m", "property": "how much a point defect lowers the lattice thermal conductivity", "of": {"defect": "Bi on C's site", "site": "4c (0.25, 0.25, 0.25)", "charge": 1, "unpaired_electrons": 0, "guest's_distance_from_that_site_in_r²SCAN_Å": 0.0, "masses_amu": {"Bi": 209.0, "C": 12.0}, "1e20_per_cm3_as_percent_of_the_atoms": 0.1}, "series": ["Defects on C's site in 3C-SiC, at a charge of +1, as scatterers of heat", "Bi on C's site in 3C-SiC, at each charge, as a scatterer of heat", "Bi on C's site in different crystals, at a charge of +1, as a scatterer of heat"], "method": {"programs": "VASP 6.6.1 for the forces, phono3py 4.13 for three-phonon scattering and the Boltzmann equation, FourPhonon 1.3 for four-phonon scattering, and our own scripts for the sum over the three lowest branches, isotope scattering (by Tamura's formula), relaxations, force constants and T-matrix", "steps": ["The defect's spin and starting structure were taken from a separate search of ours in VASP, among several structures. By that search's energies in r²SCAN, set against HSE06's band edges, this is its stable charge for Fermi levels from 0.34 to 2.19 eV above the valence-band top, in a gap of 2.23 eV.", "It was relaxed in r²SCAN in supercells of 64 and 216 sites, and from r²SCAN's structure in HSE06 and in PBEsol in 64, each at that method's own lattice constants, in a uniform background charge. Since one k-point can distort a defect in the small supercell, r²SCAN relaxed it there with 4 symmetric ones, and the force that one alone then leaves was taken out of the other two methods' relaxations. Its distances and stretching constants are given for the large supercell in r²SCAN, and for the small one in the other two.", "In each of those, force constants were calculated for the guest and its first neighbours, and for any far-moved or spin-bearing atoms and their neighbours, by moves of ±0.02 Å, with symmetry used for equivalent atoms. HSE06 and PBEsol take the change from the small supercell to the large one from r²SCAN. Further out, to about 8 Å, the change in the force constants comes from the defect's strain and the pure crystal's third-order constants.", "Each phonon's rate of scattering is the T-matrix's, which holds to all orders for one defect in an endless crystal (after Mingo and others, 2010). It's averaged over the defect's orientations, multiplied by the concentration, and added to the phonon's other rates. A rate that is given for a frequency is a weighted mean over the phonons within about 12% of it, each scaled to it as the fourth power (or within about 20% and as the square, for the pure crystal's). So near a sharp resonance it can be far from the rate at that very frequency. Mass and bonds interfere, so their separate parts don't add up to the whole. A resonance here is a frequency at which one scattering channel's phase shift rises through an odd multiple of π/2, where that channel scatters as strongly as it can. It may be sharp or very broad, and is counted only if the shift goes on by at least 0.1π before it falls back. The shifts are found with the crystal's spectrum smoothed over about 0.2% of its highest frequency, so a resonance that needs a sharper feature of that spectrum, such as a flat band's edge, isn't counted. In 200 tests on coarser grids of frequencies and wavevectors, 96% gave the same result within 3%. In the others the lowest resonance moved by up to 60%, or was found on only one grid.", "The pure crystal was relaxed in each method, at 0 K and with no thermal expansion. HSE06's was relaxed in r²SCAN with the hybrid's change in the forces and stress added, as found in a supercell of 64 atoms.", "Its harmonic force constants come from moving each atom by ±0.02 Å, in r²SCAN in a supercell of 216 atoms. HSE06's and PBEsol's are those, plus the method's own difference from r²SCAN in 64 atoms. Each supercell has one k-point, away from Γ, and a cutoff of 420 eV. The dipoles' long-range part has VASP's Born charges in PBEsol, and the electronic permittivity in r²SCAN from our DFT code. It's multiplied by 1.02 in HSE06 and 0.92 in PBEsol, as fitted to their distant force constants.", "Its third- and fourth-order constants were fitted to the forces in small, randomly shaken supercells, in r²SCAN and in PBEsol. HSE06 has no fit of its own. It takes r²SCAN's, with the third order multiplied by 1.02, the ratio of the two methods' cubic forces in one shaken supercell.", "The conductivity is the lattice's alone, with three-phonon, four-phonon and natural isotope scattering, and is a mean over directions unless one is named. Relaxation times were summed over a mesh of 29,791 wavevectors, except in the three lowest branches, which our own script summed over 6,000 distinct ones that crowd towards Γ. There the three- and four-phonon rates are interpolated, with the three-phonon ones near Γ calculated on meshes two and four times as fine. For longer waves than were calculated, both are taken to fall as the square of the frequency. What the full solution of the Boltzmann equation adds to the relaxation times' result was taken from a mesh of 9,261 wavevectors, and the tunnelling between branches was added."], "known_error": "This method missed our pass mark against measurements at 300 K. For 11 impurities that give few free carriers, r²SCAN's added thermal resistivity is typically off by a factor of 1.6, either way, where the mark was 1.5. The worst three are off by 2.5 to 3, and the conductivity itself typically by 22%. Of 21 pairs of their samples that differ clearly, 15 are in the right order. A twelfth impurity gave no result. It's much worse for dopants that give free carriers. For five in Si, 3C-SiC and GaN, the measured added resistivity is typically four times r²SCAN's, and can be far more, probably because the carriers' own scattering is left out. So these values aren't those of a crystal with that many free carriers. The change in the force constants is cut off beyond the nearest atoms, in every method alike. Against r²SCAN's own forces for a frozen sound wave, on ten dopants, that put the bonds' part of the scattering off by about 10% in the middle of the acoustic band, and by a typical factor of 1.5 (2.7 at worst) at the lowest frequencies tested, either way. Against published calculations of 12 defects, r²SCAN's added resistivity is within 40% for nine. For three shallow dopants it's about two to four times smaller than theirs, which we haven't explained."}, "results": {"r²SCAN": {"mean_conductivity_at_300_K_without_free_carriers_W_per_m_K": {"pure": 477, "1e17 per cm³": 472, "1e18 per cm³": 446, "1e19 per cm³": 334, "1e20 per cm³": 133, "1e21 per cm³": 28.4}, "defects_per_cm3_that_lower_it_by": {"a tenth": 1.8e+18, "half": 3e+19}, "with_1e20_defects_per_cm3": {"fall_at_300_K_percent": 72, "added_thermal_resistivity_at_300_K_m_K_per_kW": 5.4, "conductivity_at_300_K_with_part_of_the_scattering_W_per_m_K": {"the change of mass alone": 143, "the change of the bonds alone": 278}, "other_conductivities_W_per_m_K": {"at 200 K": {"pure": 921, "with_defects": 155}, "at 400 K": {"pure": 317, "with_defects": 115}, "at 600 K": {"pure": 190, "with_defects": 90.7}, "with boundaries that limit free paths to 20 nm, at 300 K": {"pure": 37.9, "with_defects": 28.4}, "with boundaries that limit free paths to 100 nm, at 300 K": {"pure": 115, "with_defects": 60.0}, "with boundaries that limit free paths to 1000 nm, at 300 K": {"pure": 282, "with_defects": 91.2}}, "below_which_half_of_the_heat_is_carried_by_relaxation_times_at_300_K": {"frequency_THz": {"pure": 5.7}, "free_path_nm": {"pure": 470}}, "mean_scattering_rates_of_phonons_at_300_K_per_ns": {"2 THz": {"by_the_defects": 9.3, "by_their_mass_alone": 5.7, "by_their_bonds_alone": 0.092, "in_the_pure_crystal": 1.9}, "3 THz": {"by_the_defects": 970, "by_their_mass_alone": 91, "by_their_bonds_alone": 0.53, "in_the_pure_crystal": 9.2}, "4 THz": {"by_the_defects": 140, "by_their_mass_alone": 950, "by_their_bonds_alone": 2.1, "in_the_pure_crystal": 8.1}, "6 THz": {"by_the_defects": 53, "by_their_mass_alone": 120, "by_their_bonds_alone": 21, "in_the_pure_crystal": 25}, "8 THz": {"by_the_defects": 120, "by_their_mass_alone": 63, "by_their_bonds_alone": 200, "in_the_pure_crystal": 28}, "12 THz": {"by_the_defects": 120, "by_their_mass_alone": 79, "by_their_bonds_alone": 100, "in_the_pure_crystal": 100}}}, "lowest_resonance": {"frequency_THz": 3.1}, "the_guest's_neighbours": [{"to": "4 Si", "distance_Å": 2.35, "stretching_constant_eV_per_Å2": 17.4}], "C's_neighbours_in_the_pure_crystal": [{"to": "4 Si", "distance_Å": 1.89, "stretching_constant_eV_per_Å2": 10.0}], "principal_stiffnesses_against_moving_that_atom_alone_eV_per_Å2": {"Bi": [27.4, 27.4, 27.4], "C in the pure crystal": [25.4, 25.4, 25.4]}}, "HSE06": {"mean_conductivity_at_300_K_without_free_carriers_W_per_m_K": {"pure": 517, "1e17 per cm³": 512, "1e18 per cm³": 482, "1e19 per cm³": 357, "1e20 per cm³": 137, "1e21 per cm³": 29.2}, "defects_per_cm3_that_lower_it_by": {"a tenth": 1.7e+18, "half": 2.8e+19}, "with_1e20_defects_per_cm3": {"fall_at_300_K_percent": 73, "added_thermal_resistivity_at_300_K_m_K_per_kW": 5.4, "conductivity_at_300_K_with_part_of_the_scattering_W_per_m_K": {"the change of mass alone": 148, "the change of the bonds alone": 292}, "other_conductivities_W_per_m_K": {"at 200 K": {"pure": 986, "with_defects": 159}, "at 400 K": {"pure": 344, "with_defects": 120}, "at 600 K": {"pure": 207, "with_defects": 95.3}, "with boundaries that limit free paths to 20 nm, at 300 K": {"pure": 39.1, "with_defects": 29.1}, "with boundaries that limit free paths to 100 nm, at 300 K": {"pure": 121, "with_defects": 62.1}, "with boundaries that limit free paths to 1000 nm, at 300 K": {"pure": 305, "with_defects": 94.8}}, "below_which_half_of_the_heat_is_carried_by_relaxation_times_at_300_K": {"frequency_THz": {"pure": 5.8}, "free_path_nm": {"pure": 510}}, "mean_scattering_rates_of_phonons_at_300_K_per_ns": {"2 THz": {"by_the_defects": 9.4, "by_their_mass_alone": 5.7, "by_their_bonds_alone": 0.097, "in_the_pure_crystal": 1.9}, "3 THz": {"by_the_defects": 1000, "by_their_mass_alone": 90, "by_their_bonds_alone": 0.56, "in_the_pure_crystal": 8.5}, "4 THz": {"by_the_defects": 140, "by_their_mass_alone": 930, "by_their_bonds_alone": 2.3, "in_the_pure_crystal": 7.4}, "6 THz": {"by_the_defects": 54, "by_their_mass_alone": 120, "by_their_bonds_alone": 23, "in_the_pure_crystal": 22}, "8 THz": {"by_the_defects": 130, "by_their_mass_alone": 64, "by_their_bonds_alone": 200, "in_the_pure_crystal": 28}, "12 THz": {"by_the_defects": 120, "by_their_mass_alone": 79, "by_their_bonds_alone": 100, "in_the_pure_crystal": 91}}}, "lowest_resonance": {"frequency_THz": 3.1}, "the_guest's_neighbours": [{"to": "4 Si", "distance_Å": 2.33, "stretching_constant_eV_per_Å2": 18.4}], "C's_neighbours_in_the_pure_crystal": [{"to": "4 Si", "distance_Å": 1.88, "stretching_constant_eV_per_Å2": 10.5}], "principal_stiffnesses_against_moving_that_atom_alone_eV_per_Å2": {"Bi": [27.7, 27.7, 27.7], "C in the pure crystal": [26.1, 26.1, 26.1]}}, "PBEsol": {"mean_conductivity_at_300_K_without_free_carriers_W_per_m_K": {"pure": 463, "1e17 per cm³": 459, "1e18 per cm³": 435, "1e19 per cm³": 327, "1e20 per cm³": 129, "1e21 per cm³": 27.6}, "defects_per_cm3_that_lower_it_by": {"a tenth": 1.9e+18, "half": 3e+19}, "with_1e20_defects_per_cm3": {"fall_at_300_K_percent": 72, "added_thermal_resistivity_at_300_K_m_K_per_kW": 5.6, "conductivity_at_300_K_with_part_of_the_scattering_W_per_m_K": {"the change of mass alone": 137, "the change of the bonds alone": 259}, "other_conductivities_W_per_m_K": {"at 200 K": {"pure": 892, "with_defects": 151}, "at 400 K": {"pure": 306, "with_defects": 111}, "at 600 K": {"pure": 182, "with_defects": 87.5}, "with boundaries that limit free paths to 20 nm, at 300 K": {"pure": 37.5, "with_defects": 28.0}, "with boundaries that limit free paths to 100 nm, at 300 K": {"pure": 113, "with_defects": 59.4}, "with boundaries that limit free paths to 1000 nm, at 300 K": {"pure": 279, "with_defects": 90.7}}, "below_which_half_of_the_heat_is_carried_by_relaxation_times_at_300_K": {"frequency_THz": {"pure": 5.5}, "free_path_nm": {"pure": 510}}, "mean_scattering_rates_of_phonons_at_300_K_per_ns": {"2 THz": {"by_the_defects": 14, "by_their_mass_alone": 7.0, "by_their_bonds_alone": 0.12, "in_the_pure_crystal": 2.6}, "3 THz": {"by_the_defects": 1100, "by_their_mass_alone": 140, "by_their_bonds_alone": 0.7, "in_the_pure_crystal": 8.7}, "4 THz": {"by_the_defects": 75, "by_their_mass_alone": 780, "by_their_bonds_alone": 3.0, "in_the_pure_crystal": 7.2}, "6 THz": {"by_the_defects": 52, "by_their_mass_alone": 100, "by_their_bonds_alone": 51, "in_the_pure_crystal": 25}, "8 THz": {"by_the_defects": 140, "by_their_mass_alone": 64, "by_their_bonds_alone": 180, "in_the_pure_crystal": 32}, "12 THz": {"by_the_defects": 130, "by_their_mass_alone": 95, "by_their_bonds_alone": 93, "in_the_pure_crystal": 100}}}, "lowest_resonance": {"frequency_THz": 2.9}, "the_guest's_neighbours": [{"to": "4 Si", "distance_Å": 2.35, "stretching_constant_eV_per_Å2": 16.9}], "C's_neighbours_in_the_pure_crystal": [{"to": "4 Si", "distance_Å": 1.89, "stretching_constant_eV_per_Å2": 10.1}], "principal_stiffnesses_against_moving_that_atom_alone_eV_per_Å2": {"Bi": [25.0, 25.0, 25.0], "C in the pure crystal": [24.3, 24.3, 24.3]}}}, "agreement": "At 300 K, 1e20 of these defects per cm³ lower the mean conductivity by 72% in r²SCAN, 73% in HSE06 and 72% in PBEsol. So the methods agree closely on the added resistivity, whose largest value is 1.05 times the smallest. Beside that of the C that it replaces, the guest's mean stiffness is 8% higher in r²SCAN, 6% higher in HSE06 and 3% higher in PBEsol. In every method the change of mass alone scatters more than that of the bonds. The lowest resonance is at 3.1 THz in r²SCAN, 3.1 THz in HSE06 and 2.9 THz in PBEsol.", "structure": {"host": {"cell_in_Å": {"r²SCAN": {"a": 4.354}, "HSE06": {"a": 4.344}, "PBEsol": {"a": 4.358}}, "sites_in_r²SCAN": [["Si", "4a", 0.0, 0.0, 0.0], ["C", "4c", 0.25, 0.25, 0.25]], "starting_structure": "a measured one from the Crystallography Open Database"}, "the_guest's_place_in_r²SCAN_as_fractions_of_the_cell": [0.25, 0.25, 0.25], "nearby_atoms_in_r²SCAN_in_Å_from_the_guest_with_x_along_a_and_y_in_the_plane_of_a_and_b": [["Bi", 0.0, 0.0, 0.0], ["Si", -1.36, -1.36, -1.36], ["Si", 1.36, 1.36, -1.36], ["Si", 1.36, -1.36, 1.36], ["Si", -1.36, 1.36, 1.36], ["C", 2.26, 2.26, 0.0], ["C", -2.26, 0.0, -2.26], ["C", 0.0, 2.26, -2.26], ["C", 2.26, 0.0, 2.26], ["C", 2.26, -2.26, 0.0], ["C", 0.0, -2.26, -2.26], ["C", 2.26, 0.0, -2.26], ["C", -2.26, 2.26, 0.0], ["C", -2.26, 0.0, 2.26], ["C", 0.0, 2.26, 2.26], ["C", -2.26, -2.26, 0.0], ["C", 0.0, -2.26, 2.26]]}, "notes": {"on all the methods": ["These values are for this defect alone, spread at random, with no clusters or precipitates. The higher concentrations may be far more than the crystal can dissolve.", "A charged defect comes with free carriers or with other defects that balance its charge, and their own scattering is left out, as is any heat that carriers conduct. For a shallow dopant, the free carriers can scatter more than the dopant does.", "The charge's pull on the ions is included only within the supercell. In 16 tests in r²SCAN, carrying it on to 11 Å by Coulomb's law typically raised the added resistivity by about 10% (from −4 to +21%), so it's probably a little low here, unless other charges screen that pull. The rates at the lowest frequencies typically rose by half, and at most nearly threefold, while some others fell. In 56 more tests it moved the lowest resonance by over 10% in about a tenth, and at most by a factor of two.", "Spin–orbit coupling is left out.", "In r²SCAN, the added resistivity at 1e20 per cm³ changes by 8% without the finest mesh of wavevectors, by relaxation times.", "The pure crystal's own force constants and scattering rates were calculated once beforehand, in 93 core-hours, which the runs below leave out.", "VASP prints its BRMIX warning once in a charged cell's first, rough run, since that starts from neutral atoms' density. That one is harmless."]}, "run_times": ["r²SCAN relaxation in VASP, 2 runs (64 to 216 atoms): 188 to 510 s each on 32 vCPUs (AMD EPYC).", "r²SCAN relaxation in VASP (64 atoms): 35 s on 16 vCPUs (AMD EPYC).", "r²SCAN force constants in VASP (64 atoms): 278 s on 16 vCPUs (AMD EPYC).", "the change in the force constants, and the supercell's stability, 4 runs: 1 to 2 s each on 4 vCPUs (Intel Xeon).", "r²SCAN force constants in VASP, 3 runs (216 atoms): 724 to 1,402 s each on 32 vCPUs (AMD EPYC).", "the T-matrix, and the Boltzmann equation in phono3py, 3 runs: 292 to 343 s each on 16 vCPUs (Intel Xeon).", "the scattering's phase shifts, for any resonances, 3 runs: 59 to 84 s each on 16 vCPUs (AMD EPYC).", "HSE06 relaxation in VASP (64 atoms): 166 s on 16 vCPUs (AMD EPYC).", "HSE06 force constants in VASP (64 atoms): 951 s on 16 vCPUs (AMD EPYC).", "PBEsol relaxation in VASP (64 atoms): 35 s on 16 vCPUs (AMD EPYC).", "PBEsol force constants in VASP (64 atoms): 193 s on 16 vCPUs (Intel Xeon)."]}